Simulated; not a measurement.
{"formula": "Ba2ZnBiSb", "space_group": "P2_1/m", "property": "relaxed structure and formation energy", "method": {"name": "r²SCAN+rVV10", "program": "dft"}, "notes": ["The hull is built from a list of measured and predicted phases of these elements, in the same method. Most of those were relaxed by a learned potential and then loosely by DFT, which in a few left the potential's cell as it was.", "Without spin–orbit coupling, which lowers free atoms of Tl, Pb, Bi and Po, the cohesive energy is too high.", "A label such as Ba1 counts that element's sites, in the structure's order.", "Our list of phases has no other structure of this formula, so none was compared.", "Without spin–orbit coupling, the gap in r²SCAN+rVV10 of a compound of Pb, Bi or Po can be far wider than the real one, as it is in PbTe and Bi₂Te₃."], "caution": "Some of these results are doubtful; see the notes after them.", "values": {"formation_energy_eV_per_atom": -0.967, "energy_above_hull_meV_per_atom": 39, "cohesive_energy_eV_per_atom": 3.26, "band_gap_eV": 0.09, "gap_is_direct": false, "least_direct_gap_eV": 0.14, "density_g_per_cm3": 6.08, "volume_Å3_per_atom": 36.63, "magnetic_order": "none", "formation_energy_with_spin_orbit_eV_per_atom": -0.963, "band_gap_with_spin_orbit_eV": 0.0, "states_at_fermi_level_with_spin_orbit_per_eV_per_atom": null, "dimensions_of_bonding": 3, "is_polar": false, "nearest_neighbours_Å": {"Zn–Sb": 2.71, "Zn–Bi": 2.88, "Ba–Zn": 3.31}, "neighbours": {"Ba1": "3 Zn (2 at 3.31 and 1 at 3.62 Å), 2 Sb at 3.44 Å and 4 Bi (1 at 3.59, 2 at 3.64 and 1 at 3.70 Å)", "Ba2": "1 Zn at 3.37 Å, 4 Sb (2 at 3.46, 1 at 3.66 and 1 at 3.67 Å) and 2 Bi at 3.86 Å", "Zn": "1 Sb at 2.71 Å, 3 Bi (1 at 2.88 and 2 at 2.95 Å) and 4 Ba (2 at 3.31, 1 at 3.37 and 1 at 3.62 Å)", "Bi": "3 Zn (1 at 2.88 and 2 at 2.95 Å) and 6 Ba at 3.59 to 3.86 Å", "Sb": "1 Zn at 2.71 Å and 6 Ba at 3.44 to 3.67 Å"}, "shortest_distances_of_other_pairs_Å": {"Zn–Zn": 3.76}, "lowest_mixture_of_other_formulas": [{"formula": "Ba2ZnBi2", "space_group": "Ibam", "share_of_atoms": 0.5, "formation_energy_eV_per_atom": -0.938, "structure_is_from": "the Materials Project"}, {"formula": "Ba2ZnSb2", "space_group": "Ibam", "share_of_atoms": 0.5, "formation_energy_eV_per_atom": -1.075, "structure_is_from": "the Materials Project"}], "energy_above_that_mixture_meV_per_atom": 39}, "structure": {"cell": {"a": 7.284, "b": 5.01, "c": 10.053, "beta": 93.26}, "sites": [["Ba", "2e", 0.179, 0.25, 0.3644], ["Ba", "2e", 0.2552, 0.25, 0.9011], ["Zn", "2e", 0.5235, 0.25, 0.6392], ["Bi", "2e", 0.6884, 0.25, 0.3856], ["Sb", "2e", 0.7527, 0.25, 0.8615]], "relaxed_in": "r²SCAN+rVV10", "before_relaxation": {"source": "a calculated one from the Alexandria database", "space_group": "P2_1/m", "cell": {"a": 8.248, "b": 4.857, "c": 10.368, "beta": 104.64}, "sites": [["Ba", "2e", 0.2084, 0.25, 0.4111], ["Ba", "2e", 0.2448, 0.25, 0.96], ["Zn", "2e", 0.511, 0.25, 0.7305], ["Bi", "2e", 0.6787, 0.25, 0.306], ["Sb", "2e", 0.8314, 0.25, 0.8264]]}}, "notes_on_the_results": {"notes": ["DFT reaches this structure both by itself and after a learned potential has taken the relaxation's first steps. No distortion of lower symmetry was looked for, except any that an order of spins or orbitals brings, so the crystal may be unstable against one.", "The values with spin–orbit coupling rest on a further run, with no atom moved. All the others leave it out. Its states at the Fermi level have no value with spin–orbit coupling, since the mesh of k-points doesn't resolve so few.", "With a gap as narrow as this crystal's, r²SCAN+rVV10 can put the wrong valley lowest, as it does in Ge.", "The crystal's relaxation moved far from the starting structure.", "The formation energy is relative to bcc Ba, hcp Zn, rhombohedral Bi and rhombohedral Sb.", "No moments survive from a start with parallel spins.", "The band gap is indirect, from Γ to a point near k = (0.48, 0, 0.09). The least direct gap lies at Γ. Here k is in the reciprocal axes of the conventional cell.", "With spin–orbit coupling it has no gap, as the valence and conduction bands overlap by at least 0.11 eV."], "on_the_method": {"known_error": "On compounds with a large volume per atom in our tests, it missed measured formation enthalpies by 0.06 eV per atom and volumes by 1.7% on average. Its competing phases and elements may have used any of our builds. Put on one zero, their energies agreed within 0.13 meV per atom in nine of ten, but about one magnetic run in fifty ended in another state."}}, "run_times": {"relaxation_and_ground_state": ["The learned potential PET-MAD, first guess at the structure, which DFT may not use (10 atoms): 12 s on 4 vCPUs (AMD EPYC).", "r²SCAN+rVV10 single point, 5 runs (10 atoms): from 16 s (36 k-points, light settings) to 27 s (32 k-points, spin-polarised) on 4 vCPUs (Intel Xeon), summing to 1.8 min.", "r²SCAN+rVV10 single point, 2 runs (10 atoms, 128 k-points): 11 to 12 s each on 16 vCPUs (Intel Xeon).", "r²SCAN+rVV10 relaxation, 4 runs (10 atoms): from 9 s (32 k-points, 2 steps) to 27 s (48 k-points, 7 steps) on 16 vCPUs (Intel Xeon), summing to 71 s.", "r²SCAN+rVV10 single point with band energies, 3 runs (10 atoms, 60 k-points): from 8 s (bands at 20 k-points) to 26 s (bands at 118 k-points) on 16 vCPUs (Intel Xeon), summing to 47 s.", "r²SCAN+rVV10+SOC single point with band energies (10 atoms, 36 k-points, bands at 15 k-points): 27 s on 16 vCPUs (Intel Xeon).", "r²SCAN+rVV10+SOC single point with density of states (10 atoms, 64 k-points, 512-point k-mesh for the density of states): 2.0 min on 16 vCPUs (Intel Xeon).", "Together these used 86 vCPU-minutes."]}}